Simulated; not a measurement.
{"formula": "RbBr", "space_group": "Fm-3m", "property": "relaxed structure and ground state", "method": {"name": "B3LYP", "program": "dft", "in_general": "The crystal is relaxed with density functional theory in a plane-wave PAW code, using B3LYP, a hybrid functional that was fitted to molecules, with a fifth of exact exchange, with spin. DFT starts from a learned potential's guess (PET-MAD or PET-OMat) where that lies near the starting structure, and from the starting structure too where the guess goes far. A few collinear magnetic orders are tried wherever a moment survives, and the relaxation keeps the starting symmetry unless such an order lowers it. All this is at 0 K, for perfectly ordered crystals, without zero-point energy, spin–orbit coupling, a Hubbard U or long-range dispersion forces. Here r²SCAN relaxes each crystal first and searches its magnetic orders. B3LYP then relaxes it again on a coarser k-mesh, and its energy is corrected to the usual mesh by the change that r²SCAN shows between the two. In HSE06, where we tested it, that leaves an error of about 2 meV per atom in an insulator, and up to 20 in a metal. Where both functionals give a crystal no moments and a gap of over 0.15 eV, and r²SCAN shows that the coarser mesh displaces its structure, that is corrected in the same way."}, "values": {"volume_Å3_per_atom": 44.18, "density_g_per_cm3": 3.11, "formation_energy_eV_per_atom": -1.985, "band_gap_eV": 5.56, "least_direct_gap_eV": 5.56, "magnetic_order": "none"}, "structure": {"cell": {"a": 7.07}, "sites": [["Rb", "4a", 0, 0, 0], ["Br", "4b", 0.5, 0.5, 0.5]], "relaxed_in": "B3LYP", "starting_structure": "a measured one from the Crystallography Open Database", "before_relaxation": {"space_group": "Fm-3m", "cell": {"a": 6.877}, "sites": [["Rb", "4a", 0, 0, 0], ["Br", "4b", 0.5, 0.5, 0.5]]}}, "measured": ["Measured at an unlisted temperature: a = 6.877 Å (source paper unknown; COD 9009737). That cell is probably in the old kX units, and so may be 0.2% too short. The relaxed volume is 8.7% larger.", "That cell is probably in kX units, and so 0.2% too short, which makes its volume 0.6% too small."], "notes_on_the_results": {"notes": ["Relaxed RbBr: space group Fm-3m, 2 atoms in the primitive cell, 44.18 Å³ per atom, 3.11 g/cm³", "Neighbours: Rb has 6 Br at 3.54 Å [RbBr₆ octahedron]. Br has 6 Rb at 3.54 Å.", "Formation energy: −1.985 eV per atom, from bcc Rb (space group Im-3m) and solid Br₂ (space group Cmce).", "Magnetism: no moments.", "r²SCAN had relaxed the crystal to 41.53 Å³ per atom.", "Band gap (B3LYP): 5.56 eV, direct, at Γ. On this structure r²SCAN's gap is 4.74 eV, and direct."]}, "run_times": {"this_calculation": ["r²SCAN single point, 3 runs (2 atoms): from 1 s (432 k-points) to 2 s (5×5×5 k-mesh, spin-polarised) on 4 vCPUs, summing to 4 s.", "r²SCAN relaxation, 2 runs (2 atoms): 2 s (5×5×5 k-mesh, 4 steps) and 2 s (8×8×8 k-mesh, 2 steps) on 4 vCPUs (Intel Xeon).", "B3LYP relaxation (2 atoms, 4×4×4 k-mesh, 5 steps): 10 s on 16 vCPUs (Intel Xeon).", "r²SCAN single point with band energies, 2 runs (2 atoms, 5×5×5 k-mesh): 1 s (bands at 47 k-points) and 1 s (bands at 2 k-points) on 4 vCPUs.", "B3LYP single point (2 atoms, 4×4×4 k-mesh): 3 s on 16 vCPUs (Intel Xeon).", "Together these used 4.1 vCPU-minutes."]}}